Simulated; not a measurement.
{"formula": "CaAl2Si6O16", "space_group": "P1", "property": "infrared spectrum", "method": {"name": "r²SCAN, from the harmonic vibrations at Γ and the Born charges", "program": "dft", "known_error": "In our tests of r²SCAN on 200 measured infrared and Raman lines of 41 crystals, half of the frequencies were within 1.6% and nine in ten within 7%, soft ones worst, but no intensity was compared with a measurement."}, "notes": ["By symmetry, the optical modes are 72A, seen in both Raman and infrared spectra.", "Only a few kinds of bond are examined in naming a mode's motion, so it may also stretch others.", "The lines are at their harmonic, transverse frequencies. Stability away from Γ wasn't calculated. Intensities are areas, averaged over directions and for a mole of the formula as it's written. A relative one has the largest as 100. Only the main shares of the kinetic energy are given.", "The remaining notes are on the crystal's structure and ground state.", "The gap in r²SCAN is typically 20 to 30% too narrow, by our tests."], "values": {"infrared_active_lines": 72, "strongest_line_cm-1": 940, "its_intensity_km_per_mol": 2770, "total_intensity_km_per_mol": 18135, "highest_polar_longitudinal_frequency_cm-1": 1261, "lines": [{"frequency_cm-1": 44, "symmetry": "A", "relative_intensity": 0, "raman_active": true, "kinetic_energy": "O 65%, Si 25%"}, {"frequency_cm-1": 73, "symmetry": "A", "relative_intensity": 0, "raman_active": true, "kinetic_energy": "O 64%, Si 16%"}, {"frequency_cm-1": 88, "symmetry": "A", "relative_intensity": 0, "raman_active": true, "kinetic_energy": "O 78%, Si 17%"}, {"frequency_cm-1": 115, "symmetry": "A", "relative_intensity": 0, "raman_active": true, "kinetic_energy": "O 60%, Ca 21%, Si 16%"}, {"frequency_cm-1": 121, "symmetry": "A", "relative_intensity": 2, "raman_active": true, "kinetic_energy": "Ca 44%, O 42%"}, {"frequency_cm-1": 133, "symmetry": "A", "relative_intensity": 0, "raman_active": true, "kinetic_energy": "O 70%, Si 16%"}, {"frequency_cm-1": 134, "symmetry": "A", "relative_intensity": 0, "raman_active": true, "kinetic_energy": "O 78%, Si 16%"}, {"frequency_cm-1": 145, "symmetry": "A", "relative_intensity": 0, "raman_active": true, "kinetic_energy": "O 72%, Si 19%"}, {"frequency_cm-1": 163, "symmetry": "A", "relative_intensity": 0, "raman_active": true, "kinetic_energy": "O 79%"}, {"frequency_cm-1": 168, "symmetry": "A", "relative_intensity": 0, "raman_active": true, "kinetic_energy": "O 77%"}, {"frequency_cm-1": 183, "symmetry": "A", "relative_intensity": 0, "raman_active": true, "kinetic_energy": "O 79%"}, {"frequency_cm-1": 192, "symmetry": "A", "relative_intensity": 3, "raman_active": true, "kinetic_energy": "Ca 43%, O 36%, Si 16%"}, {"frequency_cm-1": 208, "symmetry": "A", "relative_intensity": 0, "raman_active": true, "kinetic_energy": "O 71%"}, {"frequency_cm-1": 223, "symmetry": "A", "relative_intensity": 3, "raman_active": true, "kinetic_energy": "O 69%, Ca 15%"}, {"frequency_cm-1": 233, "symmetry": "A", "relative_intensity": 2, "raman_active": true, "kinetic_energy": "O 53%, Ca 33%"}, {"frequency_cm-1": 237, "symmetry": "A", "relative_intensity": 2, "raman_active": true, "kinetic_energy": "O 63%, Ca 20%"}, {"frequency_cm-1": 260, "symmetry": "A", "relative_intensity": 3, "raman_active": true, "kinetic_energy": "O 78%"}, {"frequency_cm-1": 280, "symmetry": "A", "relative_intensity": 0, "raman_active": true, "kinetic_energy": "O 77%"}, {"frequency_cm-1": 283, "symmetry": "A", "relative_intensity": 0, "raman_active": true, "kinetic_energy": "O 77%"}, {"frequency_cm-1": 292, "symmetry": "A", "relative_intensity": 1, "raman_active": true, "kinetic_energy": "O 72%, Si 17%"}, {"frequency_cm-1": 308, "symmetry": "A", "relative_intensity": 0, "raman_active": true, "kinetic_energy": "O 63%, Si 32%"}, {"frequency_cm-1": 313, "symmetry": "A", "relative_intensity": 2, "raman_active": true, "kinetic_energy": "O 67%, Si 22%"}, {"frequency_cm-1": 320, "symmetry": "A", "relative_intensity": 3, "raman_active": true, "kinetic_energy": "O 66%"}, {"frequency_cm-1": 324, "symmetry": "A", "relative_intensity": 2, "raman_active": true, "kinetic_energy": "O 71%, Si 20%"}, {"frequency_cm-1": 330, "symmetry": "A", "relative_intensity": 3, "raman_active": true, "kinetic_energy": "O 75%"}, {"frequency_cm-1": 342, "symmetry": "A", "relative_intensity": 1, "raman_active": true, "kinetic_energy": "O 56%, Si 27%, Al 17%"}, {"frequency_cm-1": 348, "symmetry": "A", "relative_intensity": 1, "raman_active": true, "kinetic_energy": "O 58%, Si 23%, Al 15%"}, {"frequency_cm-1": 376, "symmetry": "A", "relative_intensity": 0, "raman_active": true, "kinetic_energy": "O 87%"}, {"frequency_cm-1": 387, "symmetry": "A", "relative_intensity": 3, "raman_active": true, "kinetic_energy": "O 89%"}, {"frequency_cm-1": 397, "symmetry": "A", "relative_intensity": 5, "raman_active": true, "kinetic_energy": "O 78%, Si 15%"}, {"frequency_cm-1": 407, "symmetry": "A", "relative_intensity": 3, "raman_active": true, "kinetic_energy": "O 71%"}, {"frequency_cm-1": 418, "symmetry": "A", "relative_intensity": 12, "raman_active": true, "kinetic_energy": "O 72%"}, {"frequency_cm-1": 427, "symmetry": "A", "relative_intensity": 6, "raman_active": true, "kinetic_energy": "O 79%"}, {"frequency_cm-1": 437, "symmetry": "A", "relative_intensity": 9, "raman_active": true, "kinetic_energy": "O 73%, Si 22%"}, {"frequency_cm-1": 443, "symmetry": "A", "relative_intensity": 11, "raman_active": true, "kinetic_energy": "O 71%, Si 19%"}, {"frequency_cm-1": 448, "symmetry": "A", "relative_intensity": 12, "raman_active": true, "kinetic_energy": "O 79%, Si 16%"}, {"frequency_cm-1": 462, "symmetry": "A", "relative_intensity": 7, "raman_active": true, "kinetic_energy": "O 67%, Si 25%"}, {"frequency_cm-1": 467, "symmetry": "A", "relative_intensity": 19, "raman_active": true, "kinetic_energy": "O 65%, Si 27%"}, {"frequency_cm-1": 469, "symmetry": "A", "relative_intensity": 9, "raman_active": true, "kinetic_energy": "O 79%, Si 16%"}, {"frequency_cm-1": 478, "symmetry": "A", "relative_intensity": 2, "raman_active": true, "kinetic_energy": "O 77%, Si 17%"}, {"frequency_cm-1": 494, "symmetry": "A", "relative_intensity": 2, "raman_active": true, "kinetic_energy": "O 75%, Si 22%"}, {"frequency_cm-1": 520, "symmetry": "A", "relative_intensity": 18, "raman_active": true, "kinetic_energy": "O 66%, Si 25%"}, {"frequency_cm-1": 540, "symmetry": "A", "relative_intensity": 3, "raman_active": true, "kinetic_energy": "O 60%, Si 29%"}, {"frequency_cm-1": 562, "symmetry": "A", "relative_intensity": 3, "raman_active": true, "kinetic_energy": "O 61%, Si 25%"}, {"frequency_cm-1": 576, "symmetry": "A", "relative_intensity": 0, "raman_active": true, "kinetic_energy": "O 45%, Si 33%, Al 22%"}, {"frequency_cm-1": 618, "symmetry": "A", "relative_intensity": 7, "raman_active": true, "kinetic_energy": "O 39%, Si 34%, Al 27%"}, {"frequency_cm-1": 663, "symmetry": "A", "relative_intensity": 2, "raman_active": true, "kinetic_energy": "Si 46%, O 37%, Al 17%"}, {"frequency_cm-1": 694, "symmetry": "A", "relative_intensity": 5, "raman_active": true, "kinetic_energy": "Si 44%, O 32%, Al 24%"}, {"frequency_cm-1": 711, "symmetry": "A", "relative_intensity": 4, "raman_active": true, "kinetic_energy": "Si 46%, O 29%, Al 24%"}, {"frequency_cm-1": 725, "symmetry": "A", "relative_intensity": 2, "raman_active": true, "kinetic_energy": "Si 72%, O 18%"}, {"frequency_cm-1": 740, "symmetry": "A", "relative_intensity": 4, "raman_active": true, "kinetic_energy": "Si 48%, O 29%, Al 23%"}, {"frequency_cm-1": 752, "symmetry": "A", "relative_intensity": 2, "raman_active": true, "kinetic_energy": "Si 44%, O 32%, Al 24%"}, {"frequency_cm-1": 774, "symmetry": "A", "relative_intensity": 15, "raman_active": true, "kinetic_energy": "Si 48%, O 30%, Al 22%"}, {"frequency_cm-1": 786, "symmetry": "A", "relative_intensity": 10, "raman_active": true, "kinetic_energy": "Si 64%, O 23%"}, {"frequency_cm-1": 808, "symmetry": "A", "relative_intensity": 12, "raman_active": true, "kinetic_energy": "Si 70%, O 24%", "motion": "stretches Si–O"}, {"frequency_cm-1": 842, "symmetry": "A", "relative_intensity": 4, "raman_active": true, "kinetic_energy": "Si 51%, O 37%"}, {"frequency_cm-1": 913, "symmetry": "A", "relative_intensity": 14, "raman_active": true, "kinetic_energy": "O 72%, Si 24%", "motion": "stretches Si–O"}, {"frequency_cm-1": 940, "symmetry": "A", "relative_intensity": 100, "raman_active": true, "kinetic_energy": "O 76%, Si 24%", "motion": "stretches Si–O"}, {"frequency_cm-1": 967, "symmetry": "A", "relative_intensity": 8, "raman_active": true, "kinetic_energy": "O 81%, Si 18%", "motion": "stretches Si–O"}, {"frequency_cm-1": 972, "symmetry": "A", "relative_intensity": 32, "raman_active": true, "kinetic_energy": "O 70%, Si 29%", "motion": "stretches Si–O"}, {"frequency_cm-1": 1000, "symmetry": "A", "relative_intensity": 8, "raman_active": true, "kinetic_energy": "O 79%, Si 20%", "motion": "stretches Si–O"}, {"frequency_cm-1": 1023, "symmetry": "A", "relative_intensity": 55, "raman_active": true, "kinetic_energy": "O 76%, Si 24%", "motion": "stretches Si–O"}, {"frequency_cm-1": 1042, "symmetry": "A", "relative_intensity": 16, "raman_active": true, "kinetic_energy": "O 74%, Si 25%", "motion": "stretches Si–O"}, {"frequency_cm-1": 1065, "symmetry": "A", "relative_intensity": 41, "raman_active": true, "kinetic_energy": "O 76%, Si 23%", "motion": "stretches Si–O"}, {"frequency_cm-1": 1073, "symmetry": "A", "relative_intensity": 23, "raman_active": true, "kinetic_energy": "O 77%, Si 22%", "motion": "stretches Si–O"}, {"frequency_cm-1": 1092, "symmetry": "A", "relative_intensity": 54, "raman_active": true, "kinetic_energy": "O 74%, Si 24%", "motion": "stretches Si–O"}, {"frequency_cm-1": 1104, "symmetry": "A", "relative_intensity": 7, "raman_active": true, "kinetic_energy": "O 78%, Si 22%", "motion": "stretches Si–O"}, {"frequency_cm-1": 1112, "symmetry": "A", "relative_intensity": 6, "raman_active": true, "kinetic_energy": "O 80%, Si 18%", "motion": "stretches Si–O"}, {"frequency_cm-1": 1131, "symmetry": "A", "relative_intensity": 3, "raman_active": true, "kinetic_energy": "O 76%, Si 20%", "motion": "stretches Si–O"}, {"frequency_cm-1": 1152, "symmetry": "A", "relative_intensity": 12, "raman_active": true, "kinetic_energy": "O 77%, Si 22%", "motion": "stretches Si–O"}, {"frequency_cm-1": 1174, "symmetry": "A", "relative_intensity": 12, "raman_active": true, "kinetic_energy": "O 72%, Si 27%", "motion": "stretches Si–O"}, {"frequency_cm-1": 1205, "symmetry": "A", "relative_intensity": 38, "raman_active": true, "kinetic_energy": "O 75%, Si 21%", "motion": "stretches Si–O"}]}, "structure": {"cell": {"a": 4.846, "b": 8.372, "c": 8.674, "alpha": 89.61, "beta": 89.75, "gamma": 89.21}, "sites": [["Ca", "1a", 0.0194, 0.0132, -0.0132], ["Al", "1a", 0.0005, 0.8516, 0.6662], ["Al", "1a", 0.7959, 0.717, 0.1661], ["Si", "1a", 0.0412, 0.2319, 0.6693], ["Si", "1a", 0.2878, 0.2118, 0.3312], ["Si", "1a", 0.3, 0.8496, 0.3336], ["Si", "1a", 0.5184, 0.7317, 0.8471], ["Si", "1a", 0.5586, 0.3628, 0.8394], ["Si", "1a", 0.7839, 0.3459, 0.1596], ["O", "1a", 0.0371, 0.2193, 0.2026], ["O", "1a", 0.0796, 0.8428, 0.1909], ["O", "1a", 0.1589, 0.2596, 0.4969], ["O", "1a", 0.1447, 0.8226, 0.4918], ["O", "1a", 0.2215, 0.8202, 0.8274], ["O", "1a", 0.2882, 0.2595, 0.7954], ["O", "1a", 0.4164, 0.0351, 0.3245], ["O", "1a", 0.4682, 0.5408, 0.884], ["O", "1a", 0.5308, 0.332, 0.2812], ["O", "1a", 0.5522, 0.7304, 0.3078], ["O", "1a", 0.6702, 0.8125, -0.0049], ["O", "1a", 0.6871, 0.2685, 0.9924], ["O", "1a", 0.703, 0.748, 0.6965], ["O", "1a", 0.7903, 0.3575, 0.7044], ["O", "1a", 0.8968, 0.5199, 0.1403], ["O", "1a", 0.9309, 0.0567, 0.7088]], "relaxed_in": "r²SCAN", "starting_structure": "a calculated one from the Materials Project"}, "ground_state": {"method": "r²SCAN", "program": "dft", "energy_above_hull_meV_per_atom": 43, "magnetic_order": "none"}, "notes_on_the_results": {"notes": ["The Born charges, as means over directions and each element's atoms, are 2.31 for Ca, 2.64 for Al, 3.21 for Si and −1.68 for O. A line's dipole needn't follow from the mean Born charges, since their principal values run from −3.22 to −0.99 for O."]}, "run_times": {"this_property": ["r²SCAN DFPT Γ-point phonons, permittivity and Born charges with their ground state (25 atoms, 24 k-points, further k-points of its own for the field's response): 53 s on 16 vCPUs (AMD EPYC)."]}}